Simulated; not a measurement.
{"film": "amorphous In–Ga–Zn oxide (In:Ga:Zn = 10:1:1)", "defect": "one H in an oxygen vacancy", "method": "Plane-wave PAW DFT in VASP 6.6.1, with the potentials In_d, Ga_d_GW, Zn, O and H, at 450 eV, in a periodic amorphous cell of about 72 metal atoms, made self-consistent at the one k-point (¼, ¼, ¼). Each run begins with a rough one in PBEsol, which in a charged cell gives a BRMIX warning, as it starts from neutral atoms. Every run is a single point at a structure that r²SCAN relaxed in our DFT code, in a cell that a learned potential had quenched. A defect's structure is a minimum from a search about one site. It needn't be the lowest there, nor its charge the stable one. The cell has one defect for about 100 O, and a uniform background cancels any charge. Its O are matched to the perfect film's by the least movement, which also names any vacant site, and a distance from the defect is from the nearest of that site and its H. r²SCAN and LAK are meta-GGAs, and HSE06 is a screened hybrid. A shift is a core electron's binding energy, as XPS sees it, less its element's mean in the perfect cell. An initial-state shift has no hole, and is that of the depth of r²SCAN's 1s level, for the metals too. A shift with the hole comes from the cost in total energy of taking an electron from one atom's O 1s, In 3d, Ga 2p or Zn 2p shell and out of the cell, while the valence electrons relax, without spin, and the atoms and the other core electrons are held. That cost less the 1s level's depth is set against its mean over eight O, or two atoms of that metal, drawn at random from the perfect cell, and the difference is added to the initial-state shift. A defect's cell is aligned with the perfect one on the levels of the half of the atoms that lie furthest from the defect. The atoms described are any hydroxyl's O, the nearest metal to any H on metal and, where electrons are trapped, the nearby metal or pair of metals whose spheres gain most s electrons in r²SCAN. Beside an H, those must also match the metals that hold the electrons in our DFT code. If that leaves no O or no metal, the most changed one is added, which is that within 4 Å whose 1s level the defect moves most, up or down. In, Ga and Zn count as bonded to O within 2.65, 2.35 and 2.5 Å, and to H within 2.45, 2.2 and 2.25, and H to O within 1.3.", "film's_making": "The film is modelled by 7 cubic, periodic and stoichiometric cells of 177 atoms, with no surface and no hydrogen of their own. A learned potential cooled each from a melt, at 30 K/ps from 1,900 to 700 K, at no pressure. Most compositions were cooled more slowly, but those like this one then tend to crystallise. 1 more of this film's cells was dropped for beginning to crystallise. r²SCAN relaxed the cells to zero pressure, though a cube keeps a shear stress of about 1 GPa, and aged them: it put a vacancy (neutral, and +2) or a proton at each O, or a hydride beside each metal atom, relaxed, undid that and relaxed again, and kept any form that was over 0.04 eV lower with no O–O or metal–metal bond. A wider search can still find lower ones. A sputtered or ALD film isn't made so, and its structure may differ.", "known_errors": "An initial-state shift can have the wrong sign beside a defect: in our first 450 or so defects, r²SCAN's hole added 0.4 to 1.0 eV at a hydroxyl, and took 0.3 to 1.0 eV from a metal with trapped electrons, 0.2 ± 0.1 from a hydride's metal and 0.1 ± 0.2 from an O beside a vacancy. Beside a charged defect that was alone, with no free carriers, the shifts would be roughly 0.2 eV higher for each positive charge and lower for each negative one, which can be 100% of them, and that isn't added. The few drawn atoms leave the zero of the shifts with a hole unsure by about 0.04 eV, or 8% of a shift of 0.5 eV. In five defects' cells, a cutoff of 600 eV or four k-points moved r²SCAN's shifts by at most 0.01 eV, or 2% of their mean size. Between gases, such shifts were within about 5% of those of PySCF with all electrons, though each metal had only two or three gases. No larger cell was tried, and no second code has repeated a film.", "lab_check": "Against hydroxyls' measured O 1s shifts in eight crystalline hydroxides and oxyhydroxides, r²SCAN's were 14% (0.16 eV) off on average, mostly too small, which passes our bar of 25%. LAK's and HSE06's were 12% off. In amorphous InGaZnO₄, ZnGa₂O₄ and ZnAl₂O₄, seven separations of O 1s from a metal's line, less the same in that metal's own oxide, were 92% (0.23 eV) off in r²SCAN, which misses that bar, though the sources themselves scatter by 0.1 to 0.3 eV. The shifts of metal–metal bonds in GaSe and InSe had the right sign and were 33% too small, but are too few for a test. No shift at a vacancy or a hydride was checked.", "series": "XPS shifts: single H atoms in oxygen vacancies in amorphous In–Ga–Zn oxide (In:Ga:Zn = 10:1:1)", "cell": {"name": "cell 1, site 130, from a later search", "atoms_with_no_defect": "In60 Ga6 Zn6 O105", "side_Å": 13.34, "film's_density_g/cm³": 6.57}, "charge": "−1", "hydrogen_is": "H on metal", "metals_about_the_vacant_site_in_the_perfect_film": "In3", "atoms_within_4_Å_of_the_defect_or_described_below,_by_their_numbers_in_this_cell,_xyz_in_Å": "the vacant site: 1.60 0.51 -1.94; H 176: 0.00 0.00 0.00; In 16: -1.00 0.04 1.52; In 50: 3.46 0.29 -2.24; In 3: 0.89 -1.39 -1.11; In 48: 1.29 2.80 -2.02; O 93: 1.53 -1.92 0.83; O 153: -0.82 -0.81 -2.40; O 165: 3.18 2.55 -2.87; O 91: -2.68 0.79 0.00; O 118: 1.43 -0.46 -4.66; O 86: -1.00 2.22 1.56; In 14: -0.36 0.40 -4.13; O 123: -0.70 2.64 -1.42; O 130: -1.30 -2.08 1.87; Zn 69: 2.19 -2.01 -3.77; O 84: 0.23 2.50 -4.02; O 116: 2.13 1.53 1.87; O 167: 4.12 -0.98 -0.50; Ga 64: -1.94 2.64 0.01; O 112: 0.14 -0.05 3.32; In 22: -2.82 -0.16 -1.90; O 96: -0.37 -3.24 -1.02; Zn 67: 3.12 -0.99 1.15; O 107: 2.20 -2.96 -2.08; O 82: 4.11 -1.49 -3.46; O 101: 2.12 3.50 -0.07; In 33: 0.79 3.18 1.61; O 133: 4.65 1.83 -0.41; In 13: 0.13 -3.49 1.27; O 135: -2.87 0.04 2.68", "about_this_form": ["In r²SCAN this form's highest filled level lies over the conduction edge or within 0.3 eV of it, so in a larger cell the band may take its electrons.", "Its H is bonded as at charge +1, and metals nearby trap the two further electrons. Except in Ga-rich films with no In, such forms nearly always lie over their site's form at +1 in HSE06, even with the Fermi level at the conduction edge."], "atoms": [{"line": "O 1s of atom 93", "is": "the most changed O within 4 Å", "neighbours_(and_how_many_O_each_metal_has)": "Zn at 1.86 Å (3 O), In at 2.12 Å (4 O), In at 2.15 Å (6 O)", "from_the_defect_Å": 2.6, "in_the_perfect_film": "Zn at 2.00 Å (4 O), In at 2.07 Å (5 O), In at 2.31 Å (6 O), In at 2.49 Å (6 O)", "moved_from_there_Å": 0.98, "initial-state_shift_in_r²SCAN_eV": -0.54, "of_which_the_change_from_the_perfect_film_eV": -0.8, "shift_with_the_hole_eV": {"r²SCAN": -0.63, "LAK": -0.65, "HSE06": -0.71}}, {"line": "In 3d of atom 16", "is": "the nearest metal to an H on metal", "neighbours": "O at 2.12, 2.17, 2.18, 2.21 and 2.39 Å; H at 1.82 Å; nearest metal Ga at 3.15 Å", "from_the_defect_Å": 1.82, "in_the_perfect_film": "O at 2.11, 2.14, 2.14, 2.25, 2.31 and 2.32 Å; nearest metal Ga at 3.20 Å", "moved_from_there_Å": 0.12, "initial-state_shift_in_r²SCAN_eV": -0.22, "of_which_the_change_from_the_perfect_film_eV": -0.24, "shift_with_the_hole_eV": {"r²SCAN": -0.35, "LAK": -0.37, "HSE06": -0.39}}, {"line": "In 3d of atom 50", "is": "a metal with a share of the trapped electrons", "neighbours": "O at 2.25, 2.26, 2.26 and 2.36 Å; nearest metal Zn at 3.04 Å", "from_the_defect_Å": 1.9, "in_the_perfect_film": "O at 2.09, 2.16, 2.16, 2.21 and 2.22 Å; nearest metal In at 3.07 Å", "moved_from_there_Å": 0.25, "s_electrons_gained_in_r²SCAN": 0.15, "initial-state_shift_in_r²SCAN_eV": 0.59, "of_which_the_change_from_the_perfect_film_eV": 0.2, "shift_with_the_hole_eV": {"r²SCAN": -0.15, "LAK": -0.11, "HSE06": -0.23}}], "other_atoms_within_4_Å": {"columns": "the atom (and its neighbours), its distance from the defect in Å, its initial-state shift in r²SCAN, and the change in that from the perfect film, in eV", "rows": ["In 3 (4 O and 1 H, was 5 O) 1.99 0.40 0.26", "In 48 (5 O, was 6 O) 2.32 0.23 0.41", "O 153 (In4) 2.66 0.15 -0.03", "O 165 (In3Ga) 2.75 0.51 0.04", "O 91 (In3Ga) 2.79 -0.06 -0.23", "O 118 (In2Zn) 2.89 -0.24 0.08", "O 86 (In2Ga) 2.89 -0.06 -0.23", "In 14 (5 O) 2.94 0.23 0.06", "O 123 (In2Ga, was In2GaZn) 3.08 -0.06 0.18", "O 130 (In3) 3.09 -0.24 -0.19", "Zn 69 (4 O) 3.17 -0.20 -0.03", "O 84 (In3Ga, was In2Ga) 3.19 0.43 0.18", "O 116 (In3, was In3Zn) 3.22 -0.25 -0.35", "O 167 (In3Zn) 3.26 -0.05 -0.05", "Ga 64 (5 O) 3.27 -0.06 -0.06", "O 112 (In3Zn) 3.32 -0.39 -0.07", "In 22 (5 O) 3.40 0.22 0.09", "O 96 (In4) 3.42 0.08 -0.04", "Zn 67 (3 O, was 4 O) 3.47 0.36 0.10", "O 107 (In3Zn) 3.52 0.04 -0.28", "O 82 (In3Zn) 3.56 0.12 -0.25", "O 101 (In4) 3.57 0.24 -0.03", "In 33 (5 O) 3.65 0.17 -0.14", "O 133 (In3) 3.65 -0.16 -0.04", "In 13 (6 O) 3.72 -0.66 -0.43", "O 135 (In3Ga) 3.93 0.41 0.06"]}, "initial-state_shifts_in_r²SCAN_of_the_cell's_104_O": {"mean_change_from_the_perfect_film_of_the_18_within_4_Å_eV": -0.11, "greatest_eV": {"here": 0.83, "at_the_same_sites_in_the_perfect_film": 0.81}, "number_over_+0.8_eV": {"here": 1, "at_the_same_sites_in_the_perfect_film": 1}}, "rough_addition_to_the_shifts_beside_the_defect_if_it_were_alone,_with_no_background_or_free_carriers,_as_a_point_charge_in_the_film's_calculated_static_permittivity_eV": -0.17, "mean_seconds_for_one_hole_on_16_vCPUs,_with_the_last_two_starting_from_r²SCAN's_orbitals": {"the start in PBEsol": 283, "r²SCAN": 430, "LAK": 568, "HSE06": 2922}, "run_times": ["r²SCAN ground state, with core levels and field gradients, in VASP, 2 runs (177 atoms): 612 to 693 s each on 16 vCPUs (AMD EPYC).", "single points with a core hole in r²SCAN, then LAK, then HSE06, in VASP, 3 runs (177 atoms): 3,342 to 5,622 s each on 16 vCPUs (AMD EPYC, Intel Xeon).", "LAK ground state, with core levels and field gradients, in VASP (177 atoms): 894 s on 16 vCPUs (AMD EPYC).", "HSE06 ground state, with core levels and field gradients, in VASP (177 atoms): 2,878 s on 16 vCPUs (Intel Xeon)."]}